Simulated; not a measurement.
{"material": "β-AlGaO₃/β-Al₁.₂₅Ga₀.₇₅O₃ on β-Ga₂O₃(010)", "family": "junctions of β-Ga₂O₃'s alloys", "design": {"substrate": "beta-Ga2O3", "face": "010", "first": "beta-AlGaO3", "second": "beta-Al1.25Ga0.75O3"}, "junction": "β-AlGaO₃/β-Al₁.₂₅Ga₀.₇₅O₃ on β-Ga₂O₃(010)", "structure": "β-gallia", "substrate": "β-Ga₂O₃", "face": "(010)", "method": {"program": "dft", "version": "0.2.0 for most permittivities and relaxations of superlattices", "settings": "PAW at 520 eV. Each layer is relaxed in r²SCAN as a strained bulk crystal. Its band edges are those of a dielectric-dependent hybrid, which is PBE0 with its share of exact exchange set once to the inverse of the layer's electronic permittivity in r²SCAN. r²SCAN adds the shifts from a finer k-mesh and from spin–orbit coupling. The potentials at the atoms of an r²SCAN superlattice line up the two layers, whose middles are held while the interfaces relax, and the barriers are the mean of its two interfaces'."}, "check_against_measurements": {"summary": "The barrier for electrons was compared with 10 measured junctions of β-(Al,Ga)₂O₃ on β-Ga₂O₃ (Bhuiyan et al., 2020, 2021 and 2023; Wakabayashi et al., 2018), each a valence offset from photoemission plus measured gaps, with up to 52% Al, which was rounded to eighths. Its mean error was 0.07 eV in a value and 0.12 eV in a change between two junctions, but nine of the ten come from one laboratory and are uncertain by 0.15 to 0.2 eV, and four are on (100), which isn't offered here since its calculated value depends by up to 0.2 eV on where the alloy's cell is cut. The barrier for holes, on which the type of alignment rests, failed its check, and the face's effect, alloys with In or more Al, other substrates and the gaps are unchecked.", "properties": {"barrier for electrons": {"bar": "met", "least_change_taken_as_resolved": "0.2 eV"}}, "failed": {"barrier for holes": "an error in a change of 0.133 eV, against a bar of 0.06 and 0.125 for predicting no change"}}, "warnings": "An alloy is one small ordered cell, the interfaces are undoped, and the atoms don't vibrate. Whether a layer could be grown, or would relax its strain, separate or take another structure, is untested.", "definitions": "The barrier for electrons is the second layer's conduction edge less the first's, and that for holes is the first's valence edge less the second's. Of the four methods, the last is the result, and the only one that the check against measurements speaks of. The substrate only sets the lattice in the plane. Strain is positive under tension, against a lattice that in an alloy is interpolated linearly between calculated ones.", "barriers_from_the_first_layer_into_the_second_eV": {"r²SCAN": {"electrons": 0.172, "holes": 0.005}, "HSE06": {"electrons": 0.156, "holes": 0.009}, "dielectric-dependent hybrid": {"electrons": 0.187, "holes": 0.065}, "that hybrid with spin–orbit coupling": {"electrons": 0.187, "holes": 0.065}}, "calculated_alignment": "between straddling and staggered, as one barrier is under 0.1 eV", "layers": [{"material": "β-AlGaO₃", "is_an_ordered_model_of_an_alloy": true, "strains_along_the_cell_vectors_in_the_plane_percent": [1.66, 1.85], "principal_strains_in_the_plane_percent": [1.64, 1.93], "strain_along_the_growth_percent": -1.58, "mean_bonds_A": {"Al–O": 1.942, "Ga–O in tetrahedra": 1.854}, "electronic_permittivity_r2scan": 3.37, "share_of_exact_exchange": 0.297, "orbitals_of_the_edges_r2scan": {"valence": {"O 2p": 0.981, "Ga 4p": 0.008}, "conduction": {"O 2s": 0.3, "O 2p": 0.061, "Al 3s": 0.198, "Ga 4s": 0.422, "Ga 4p": 0.018}}, "gap_eV": {"r²SCAN": 3.737, "HSE06": 4.881, "dielectric-dependent hybrid": 6.115, "that hybrid with spin–orbit coupling": 6.116}, "structure_before_relaxing_A": {"symbols": ["O", "O", "O", "O", "O", "O", "O", "O", "O", "O", "O", "O", "Al", "Al", "Al", "Al", "Ga", "Ga", "Ga", "Ga"], "cell": [[5.809, 0.0, 0.0], [-2.925066, 11.899769, 0.0], [0.0, 0.0, 2.942612]], "positions": [[0.156354, 1.963462, 0.0], [2.764431, 2.05866, 0.0], [0.04208, 5.902285, 0.0], [2.841854, 5.997484, 0.0], [0.119503, 9.841109, 0.0], [2.72758, 9.936307, 0.0], [4.304387, 0.047599, 1.471306], [1.582036, 3.891225, 1.471306], [4.190113, 3.986423, 1.471306], [-1.306179, 7.913346, 1.471306], [1.301898, 8.008545, 1.471306], [-1.420453, 11.85217, 1.471306], [2.990452, 4.045922, 0.0], [-0.106518, 7.853848, 0.0], [1.356015, 1.903963, 1.471306], [1.527919, 9.995806, 1.471306], [4.354899, 1.070979, 0.0], [-1.470965, 10.82879, 0.0], [-0.008432, 4.878905, 1.471306], [2.892366, 7.020864, 1.471306]]}, "structure_after_relaxing_A": {"symbols": ["O", "O", "O", "O", "O", "O", "O", "O", "O", "O", "O", "O", "Al", "Al", "Al", "Al", "Ga", "Ga", "Ga", "Ga"], "cell": [[5.809, 0.0, 0.0], [-2.925066, 11.899769, 0.0], [0.0, 0.0, 2.927117]], "positions": [[0.203395, 1.934882, 0.0], [2.757639, 2.091436, -0.0], [0.047462, 5.9645, 0.0], [2.836473, 5.935269, 0.0], [0.126295, 9.808333, 0.0], [2.680539, 9.964887, 0.0], [4.299005, -0.014615, 1.463558], [1.588828, 3.858448, 1.463558], [4.143072, 4.015002, 1.463558], [-1.259138, 7.884767, 1.463558], [1.295106, 8.041321, 1.463558], [-1.415071, 11.914385, 1.463558], [2.954693, 4.054115, 0.0], [-0.070759, 7.845654, -0.0], [1.391774, 1.89577, 1.463558], [1.49216, 10.003999, 1.463558], [4.36664, 1.090225, 0.0], [-1.482705, 10.809544, 0.0], [-0.020172, 4.85966, 1.463558], [2.904107, 7.040109, 1.463558]]}}, {"material": "β-Al₁.₂₅Ga₀.₇₅O₃", "is_an_ordered_model_of_an_alloy": true, "strains_along_the_cell_vectors_in_the_plane_percent": [2.09, 2.33], "principal_strains_in_the_plane_percent": [2.06, 2.43], "strain_along_the_growth_percent": -1.56, "mean_bonds_A": {"Al–O": 1.946, "Al–O in tetrahedra": 1.797, "Ga–O in tetrahedra": 1.852}, "electronic_permittivity_r2scan": 3.28, "share_of_exact_exchange": 0.305, "orbitals_of_the_edges_r2scan": {"valence": {"O 2p": 0.98, "Al 3p": 0.006, "Ga 4p": 0.006}, "conduction": {"O 2s": 0.295, "O 2p": 0.07, "Al 3s": 0.232, "Al 3p": 0.006, "Ga 4s": 0.376, "Ga 4p": 0.022}}, "gap_eV": {"r²SCAN": 3.914, "HSE06": 5.047, "dielectric-dependent hybrid": 6.367, "that hybrid with spin–orbit coupling": 6.367}, "structure_before_relaxing_A": {"symbols": ["O", "O", "O", "O", "O", "O", "O", "O", "O", "O", "O", "O", "Al", "Al", "Al", "Al", "Al", "Ga", "Ga", "Ga"], "cell": [[5.809, 0.0, 0.0], [-2.925066, 11.899769, 0.0], [0.0, 0.0, 2.918885]], "positions": [[0.156354, 1.963462, 0.0], [2.764431, 2.05866, 0.0], [0.04208, 5.902285, 0.0], [2.841854, 5.997484, 0.0], [0.119503, 9.841109, 0.0], [2.72758, 9.936307, 0.0], [4.304387, 0.047599, 1.459442], [1.582036, 3.891225, 1.459442], [4.190113, 3.986423, 1.459442], [-1.306179, 7.913346, 1.459442], [1.301898, 8.008545, 1.459442], [-1.420453, 11.85217, 1.459442], [2.990452, 4.045922, 0.0], [-0.106518, 7.853848, 0.0], [1.356015, 1.903963, 1.459442], [1.527919, 9.995806, 1.459442], [4.354899, 1.070979, 0.0], [-1.470965, 10.82879, 0.0], [-0.008432, 4.878905, 1.459442], [2.892366, 7.020864, 1.459442]]}, "structure_after_relaxing_A": {"symbols": ["O", "O", "O", "O", "O", "O", "O", "O", "O", "O", "O", "O", "Al", "Al", "Al", "Al", "Al", "Ga", "Ga", "Ga"], "cell": [[5.809, 0.0, 0.0], [-2.925066, 11.899769, 0.0], [0.0, 0.0, 2.911936]], "positions": [[0.163925, 1.878439, 0.0], [2.797499, 2.056325, 0.0], [0.053176, 5.965688, 0.0], [2.836162, 5.921722, 0.0], [0.130848, 9.830662, 0.0], [2.664833, 9.999186, 0.0], [4.303023, 0.070143, 1.455968], [1.584389, 3.829642, 1.455968], [4.149592, 4.006646, 1.455968], [-1.25969, 7.895209, 1.455968], [1.298085, 8.052184, 1.455968], [-1.403967, 11.906521, 1.455968], [2.960225, 4.025649, 0.0], [-0.058758, 7.851049, 0.0], [1.377301, 1.873881, 1.455968], [1.480697, 10.052212, 1.455968], [4.361417, 1.082642, 0.0], [-1.487827, 10.809181, 0.0], [-0.015688, 4.853231, 1.455968], [2.904098, 7.037479, 1.455968]]}}], "superlattice": {"thicknesses_A": {"β-Al₁.₂₅Ga₀.₇₅O₃": 10.2, "β-AlGaO₃": 10.2}, "atoms_held": [2, 5, 9, 12, 16, 19, 22, 25, 29, 32, 36, 39, 44, 47, 50, 53, 58, 61, 64, 67, 71, 74, 78, 81, 85, 88, 93, 96, 100, 103, 107, 110, 113, 116, 121, 124, 127, 130, 135, 138], "structure_before_relaxing_A": {"symbols": ["O", "O", "O", "O", "O", "O", "O", "O", "O", "O", "O", "O", "O", "O", "O", "O", "O", "O", "O", "O", "O", "O", "O", "O", "O", "O", "O", "O", "O", "O", "O", "O", "O", "O", "O", "O", "O", "O", "O", "O", "O", "O", "Al", "Al", "Al", "Al", "Al", "Al", "Al", "Al", "Al", "Al", "Al", "Al", "Al", "Al", "Al", "Al", "Al", "Al", "Ga", "Ga", "Ga", "Ga", "Ga", "Ga", "Ga", "Ga", "Ga", "Ga", "O", "O", "O", "O", "O", "O", "O", "O", "O", "O", "O", "O", "O", "O", "O", "O", "O", "O", "O", "O", "O", "O", "O", "O", "O", "O", "O", "O", "O", "O", "O", "O", "O", "O", "O", "O", "O", "O", "O", "O", "O", "O", "Al", "Al", "Al", "Al", "Al", "Al", "Al", "Al", "Al", "Al", "Al", "Al", "Al", "Al", "Ga", "Ga", "Ga", "Ga", "Ga", "Ga", "Ga", "Ga", "Ga", "Ga", "Ga", "Ga", "Ga", "Ga"], "cell": [[5.809, 0.0, 0.0], [-2.925066, 11.899769, 0.0], [0.0, 0.0, 20.436686]], "positions": [[0.163925, 1.878439, 0.0], [0.163925, 1.878439, 2.911936], [0.163925, 1.878439, 5.823872], [0.163925, 1.878439, 8.735808], [2.797499, 2.056325, 2.911936], [2.797499, 2.056325, 5.823872], [2.797499, 2.056325, 8.735808], [0.053176, 5.965688, 0.0], [0.053176, 5.965688, 2.911936], [0.053176, 5.965688, 5.823872], [0.053176, 5.965688, 8.735808], [2.836162, 5.921722, 2.911936], [2.836162, 5.921722, 5.823872], [2.836162, 5.921722, 8.735808], [0.130848, 9.830662, 0.0], [0.130848, 9.830662, 2.911936], [0.130848, 9.830662, 5.823872], [0.130848, 9.830662, 8.735808], [2.664833, 9.999186, 2.911936], [2.664833, 9.999186, 5.823872], [2.664833, 9.999186, 8.735808], [4.303023, 0.070143, 1.455968], [4.303023, 0.070143, 4.367904], [4.303023, 0.070143, 7.27984], [1.584389, 3.829642, 1.455968], [1.584389, 3.829642, 4.367904], [1.584389, 3.829642, 7.27984], [1.584389, 3.829642, 10.191776], [4.149592, 4.006646, 1.455968], [4.149592, 4.006646, 4.367904], [4.149592, 4.006646, 7.27984], [-1.25969, 7.895209, 1.455968], [-1.25969, 7.895209, 4.367904], [-1.25969, 7.895209, 7.27984], [-1.25969, 7.895209, 10.191776], [1.298085, 8.052184, 1.455968], [1.298085, 8.052184, 4.367904], [1.298085, 8.052184, 7.27984], [1.521099, 0.006752, 1.455968], [1.521099, 0.006752, 4.367904], [1.521099, 0.006752, 7.27984], [1.521099, 0.006752, 10.191776], [2.960225, 4.025649, 0.0], [2.960225, 4.025649, 2.911936], [2.960225, 4.025649, 5.823872], [2.960225, 4.025649, 8.735808], [-0.058758, 7.851049, 2.911936], [-0.058758, 7.851049, 5.823872], [-0.058758, 7.851049, 8.735808], [1.377301, 1.873881, 1.455968], [1.377301, 1.873881, 4.367904], [1.377301, 1.873881, 7.27984], [1.480697, 10.052212, 1.455968], [1.480697, 10.052212, 4.367904], [1.480697, 10.052212, 7.27984], [1.480697, 10.052212, 10.191776], [4.361417, 1.082642, 0.0], [4.361417, 1.082642, 2.911936], [4.361417, 1.082642, 5.823872], [4.361417, 1.082642, 8.735808], [-1.487827, 10.809181, 2.911936], [-1.487827, 10.809181, 5.823872], [-1.487827, 10.809181, 8.735808], [-0.015688, 4.853231, 1.455968], [-0.015688, 4.853231, 4.367904], [-0.015688, 4.853231, 7.27984], [2.904098, 7.037479, 1.455968], [2.904098, 7.037479, 4.367904], [2.904098, 7.037479, 7.27984], [2.904098, 7.037479, 10.191776], [0.203395, 1.934882, 11.655335], [0.203395, 1.934882, 14.582452], [0.203395, 1.934882, 17.509569], [2.757639, 2.091436, 11.655335], [2.757639, 2.091436, 14.582452], [2.757639, 2.091436, 17.509569], [2.757639, 2.091436, 0.0], [0.047462, 5.9645, 11.655335], [0.047462, 5.9645, 14.582452], [0.047462, 5.9645, 17.509569], [2.836473, 5.935269, 11.655335], [2.836473, 5.935269, 14.582452], [2.836473, 5.935269, 17.509569], [2.836473, 5.935269, 0.0], [0.126295, 9.808333, 11.655335], [0.126295, 9.808333, 14.582452], [0.126295, 9.808333, 17.509569], [2.680539, 9.964887, 11.655335], [2.680539, 9.964887, 14.582452], [2.680539, 9.964887, 17.509569], [2.680539, 9.964887, 0.0], [1.373939, 11.885154, 10.191776], [1.373939, 11.885154, 13.118893], [1.373939, 11.885154, 16.04601], [1.373939, 11.885154, 18.973127], [1.588828, 3.858448, 13.118893], [1.588828, 3.858448, 16.04601], [1.588828, 3.858448, 18.973127], [4.143072, 4.015002, 10.191776], [4.143072, 4.015002, 13.118893], [4.143072, 4.015002, 16.04601], [4.143072, 4.015002, 18.973127], [-1.259138, 7.884767, 13.118893], [-1.259138, 7.884767, 16.04601], [-1.259138, 7.884767, 18.973127], [1.295106, 8.041321, 10.191776], [1.295106, 8.041321, 13.118893], [1.295106, 8.041321, 16.04601], [1.295106, 8.041321, 18.973127], [1.509995, 0.014616, 13.118893], [1.509995, 0.014616, 16.04601], [1.509995, 0.014616, 18.973127], [2.954693, 4.054115, 11.655335], [2.954693, 4.054115, 14.582452], [2.954693, 4.054115, 17.509569], [-0.070759, 7.845654, 11.655335], [-0.070759, 7.845654, 14.582452], [-0.070759, 7.845654, 17.509569], [-0.070759, 7.845654, 0.0], [1.391774, 1.89577, 10.191776], [1.391774, 1.89577, 13.118893], [1.391774, 1.89577, 16.04601], [1.391774, 1.89577, 18.973127], [1.49216, 10.003999, 13.118893], [1.49216, 10.003999, 16.04601], [1.49216, 10.003999, 18.973127], [4.36664, 1.090225, 11.655335], [4.36664, 1.090225, 14.582452], [4.36664, 1.090225, 17.509569], [-1.482705, 10.809544, 11.655335], [-1.482705, 10.809544, 14.582452], [-1.482705, 10.809544, 17.509569], [-1.482705, 10.809544, 0.0], [-0.020172, 4.85966, 10.191776], [-0.020172, 4.85966, 13.118893], [-0.020172, 4.85966, 16.04601], [-0.020172, 4.85966, 18.973127], [2.904107, 7.040109, 13.118893], [2.904107, 7.040109, 16.04601], [2.904107, 7.040109, 18.973127]]}, "structure_after_relaxing_A": {"symbols": ["O", "O", "O", "O", "O", "O", "O", "O", "O", "O", "O", "O", "O", "O", "O", "O", "O", "O", "O", "O", "O", "O", "O", "O", "O", "O", "O", "O", "O", "O", "O", "O", "O", "O", "O", "O", "O", "O", "O", "O", "O", "O", "Al", "Al", "Al", "Al", "Al", "Al", "Al", "Al", "Al", "Al", "Al", "Al", "Al", "Al", "Al", "Al", "Al", "Al", "Ga", "Ga", "Ga", "Ga", "Ga", "Ga", "Ga", "Ga", "Ga", "Ga", "O", "O", "O", "O", "O", "O", "O", "O", "O", "O", "O", "O", "O", "O", "O", "O", "O", "O", "O", "O", "O", "O", "O", "O", "O", "O", "O", "O", "O", "O", "O", "O", "O", "O", "O", "O", "O", "O", "O", "O", "O", "O", "Al", "Al", "Al", "Al", "Al", "Al", "Al", "Al", "Al", "Al", "Al", "Al", "Al", "Al", "Ga", "Ga", "Ga", "Ga", "Ga", "Ga", "Ga", "Ga", "Ga", "Ga", "Ga", "Ga", "Ga", "Ga"], "cell": [[5.809, 0.0, 0.0], [-2.925066, 11.899769, 0.0], [0.0, 0.0, 20.436686]], "positions": [[0.164498, 1.880222, -0.006576], [0.164926, 1.877903, 2.910157], [0.163925, 1.878439, 5.823872], [0.164406, 1.88147, 8.737767], [2.798349, 2.056347, 2.908796], [2.797499, 2.056325, 5.823872], [2.800162, 2.057682, 8.74347], [0.051013, 5.963698, -0.006879], [0.053064, 5.962847, 2.909778], [0.053176, 5.965688, 5.823872], [0.051407, 5.964972, 8.7387], [2.836191, 5.921113, 2.910725], [2.836162, 5.921722, 5.823872], [2.837245, 5.925146, 8.737174], [0.128604, 9.820036, -0.001674], [0.130597, 9.830052, 2.91029], [0.130848, 9.830662, 5.823872], [0.12906, 9.821032, 8.734026], [2.666211, 9.998797, 2.91182], [2.664833, 9.999186, 5.823872], [2.673537, 9.981262, 8.73192], [4.305199, 0.068052, 1.463229], [4.303023, 0.070143, 4.367904], [4.304707, 0.067537, 7.272064], [1.584843, 3.827965, 1.452312], [1.584389, 3.829642, 4.367904], [1.584778, 3.82871, 7.279814], [1.586884, 3.844389, 10.185115], [4.148941, 4.006276, 1.44908], [4.149592, 4.006646, 4.367904], [4.149406, 4.005917, 7.283296], [-1.260047, 7.88973, 1.455128], [-1.25969, 7.895209, 4.367904], [-1.260031, 7.891789, 7.278217], [-1.259292, 7.889305, 10.195176], [1.296657, 8.048148, 1.455528], [1.298085, 8.052184, 4.367904], [1.29671, 8.049023, 7.278267], [1.521183, 0.006373, 1.445739], [1.521099, 0.006752, 4.367904], [1.520962, 0.00622, 7.285048], [1.516333, 0.010742, 10.205994], [2.959851, 4.031792, -0.009927], [2.960715, 4.026345, 2.908691], [2.960225, 4.025649, 5.823872], [2.959565, 4.032847, 8.741384], [-0.059489, 7.849741, 2.910792], [-0.058758, 7.851049, 5.823872], [-0.063539, 7.848572, 8.734938], [1.37731, 1.874428, 1.454199], [1.377301, 1.873881, 4.367904], [1.377179, 1.874386, 7.278003], [1.483008, 10.047455, 1.454144], [1.480697, 10.052212, 4.367904], [1.482421, 10.047552, 7.280523], [1.486887, 10.026408, 10.191629], [4.363107, 1.082209, 0.01242], [4.362262, 1.082395, 2.915061], [4.361417, 1.082642, 5.823872], [4.363477, 1.083902, 8.720142], [-1.487099, 10.811306, 2.906639], [-1.487827, 10.809181, 5.823872], [-1.485803, 10.809485, 8.745694], [-0.015445, 4.85334, 1.450941], [-0.015688, 4.853231, 4.367904], [-0.015354, 4.854148, 7.281528], [2.902862, 7.036615, 1.453729], [2.904098, 7.037479, 4.367904], [2.903292, 7.038422, 7.279418], [2.904031, 7.038214, 10.19462], [0.203496, 1.930479, 11.656462], [0.203395, 1.934882, 14.582452], [0.202294, 1.928131, 17.508925], [2.756226, 2.089915, 11.661852], [2.757639, 2.091436, 14.582452], [2.756953, 2.087929, 17.50392], [2.800252, 2.05667, -0.012209], [0.050134, 5.965399, 11.658295], [0.047462, 5.9645, 14.582452], [0.049678, 5.964821, 17.509465], [2.835802, 5.931943, 11.656911], [2.836473, 5.935269, 14.582452], [2.835042, 5.932327, 17.50844], [2.836301, 5.924134, -0.005286], [0.128134, 9.817234, 11.653507], [0.126295, 9.808333, 14.582452], [0.12783, 9.814935, 17.512674], [2.67301, 9.98147, 11.651396], [2.680539, 9.964887, 14.582452], [2.671953, 9.979486, 17.515115], [2.6724, 9.980826, 0.000832], [1.376883, 11.925763, 10.132063], [1.372803, 11.888971, 13.110047], [1.373939, 11.885154, 16.04601], [1.376059, 11.924236, 19.034516], [1.588418, 3.859424, 13.118952], [1.588828, 3.858448, 16.04601], [1.586253, 3.842529, 18.981583], [4.146686, 4.011149, 10.203292], [4.143498, 4.015952, 13.122369], [4.143072, 4.015002, 16.04601], [4.145648, 4.01195, 18.964549], [-1.259197, 7.888091, 13.117482], [-1.259138, 7.884767, 16.04601], [-1.260347, 7.888607, 18.97268], [1.296996, 8.047231, 10.195432], [1.296485, 8.044322, 13.117443], [1.295106, 8.041321, 16.04601], [1.296005, 8.045606, 18.972658], [1.510158, 0.01476, 13.12434], [1.509995, 0.014616, 16.04601], [1.515235, 0.008639, 18.961753], [2.955885, 4.047094, 11.660641], [2.954693, 4.054115, 14.582452], [2.956476, 4.045869, 17.505905], [-0.066709, 7.847017, 11.654967], [-0.070759, 7.845654, 14.582452], [-0.067964, 7.845935, 17.512357], [-0.063269, 7.848052, -0.002816], [1.385227, 1.884421, 10.185325], [1.39166, 1.895119, 13.11791], [1.391774, 1.89577, 16.04601], [1.384348, 1.883228, 18.981004], [1.49051, 10.009397, 13.119088], [1.49216, 10.003999, 16.04601], [1.486117, 10.026321, 18.976836], [4.364722, 1.087858, 11.636515], [4.36664, 1.090225, 14.582452], [4.364446, 1.081951, 17.525726], [-1.484179, 10.810007, 11.665133], [-1.482705, 10.809544, 14.582452], [-1.484699, 10.80809, 17.502413], [-1.486536, 10.808292, -0.014209], [-0.017423, 4.856148, 10.198835], [-0.020146, 4.858289, 13.120588], [-0.020172, 4.85966, 16.04601], [-0.017802, 4.855213, 18.969056], [2.904608, 7.038656, 13.118411], [2.904107, 7.040109, 16.04601], [2.903182, 7.036387, 18.972767]]}}, "run_times": ["r²SCAN relaxation of a strained layer in the DFT code, 2 runs (20 atoms): 23 to 55 s each on 16 vCPUs (AMD EPYC).", "r²SCAN bands and permittivity of a strained layer in the DFT code, 2 runs (20 atoms): 193 to 262 s each on 16 vCPUs (AMD EPYC).", "r²SCAN, HSE06, dielectric-dependent hybrid and spin–orbit levels of a strained layer in the DFT code, 2 runs (20 atoms): 45 to 74 s each on 16 vCPUs (AMD EPYC).", "r²SCAN relaxation of the superlattice (140 atoms): 118 s on 16 vCPUs (Intel Xeon)."]}